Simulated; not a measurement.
{"step": "Al(Me-amd)* → Al* + Me-amd*", "abbreviations": {"Me-amd": "N,N'-dimethylacetamidinate, C4H9N2"}, "face": "NiAl(100)", "about": "Part of a network of reactions for the thermal atomic layer deposition of NiAl on itself. The slab was cut from the crystal at rev-vdW-DF2's lattice (a = 2.881 Å), and is 8.6 Å thick, with its lowest 57% of atoms held and Al outermost. In rev-vdW-DF2 its surface energy is 26% above that of the lowest face that was tried, (110), at chemical potentials midway between those of the film's equilibria with its two neighbouring solids. In rev-vdW-DF2's tests of this slab with Cl, CO and an adatom, a finer k-mesh than the energies' moved an energy of adsorption by up to 0.02 eV (1.4%), a wider cell (where the site was the same) by 0.007 eV (0.4%), and more held layers by 0.03 eV (1.9%), where the percentages are of those energies' mean size.", "method": "Plane-wave PAW DFT in our DFT code. rev-vdW-DF2 made the structures and vibrations, from starts that learned potentials proposed, and r²SCAN+rVV10, optB88-vdW and RPBE are single points on those structures. optB88-vdW is close kin to rev-vdW-DF2, so their agreement shows little, and RPBE has no dispersion, so it binds large fragments too weakly. A star marks what is adsorbed. Each fragment is alone in its cell on a clean face, where a film that grows is crowded and rough. Energies are electronic, with no zero-point energy unless they say so. The slab is Al48Ni36, with its lowest 48 atoms held, in a cell of 1.00 nm² by 27.5 Å, with a dipole correction. Its k-mesh is 2×2 shifted for structures and 3×3 shifted for energies, which are extrapolated from a Gaussian smearing of 0.2 eV. Each energy had a search for lower electronic states. rev-vdW-DF2's also tested for a magnet, and the other methods have spin only where it found one. Wavenumbers are with the slab held still, so by the reduced mass the stretch of a bond to one of its atoms is too low, by up to about half where that atom is much the lighter. Reactants and products are each at their lowest found, and apart, from runs that aren't among those timed here. Atoms count as bonded within 1.22 times the sum of their covalent radii plus 0.1 Å, and hollows of different stacking aren't told apart.", "search": "The learned potential PET-MAD began 32 scans, and refined the lowest, which it also tried at 24 other places. Another learned potential climbed from 32 copies of the lowest tops. DFT tried 3 of the lowest paths, and a lower one may exist. Moves between sites and conformers are taken to be faster than the step. One calculator jumped between all these structures, which is the likely cause of any warning on its trajectory's energy.", "known_errors": ["Against 15 barriers of small molecules on Ru, Rh, Ir and NiAl, derived from measurements (three are those of functionals that match molecular beams, one of them RPBE), the mean absolute error was 0.41 eV (46% of the mean size) in rev-vdW-DF2, 0.50 (55%) in r²SCAN+rVV10, 0.35 (39%) in optB88-vdW and 0.16 (18%) in RPBE. On average rev-vdW-DF2 put the 7 from the gas 0.56 eV (77%) too low, the 5 splittings on the surface 0.29 eV (31%) too low and the 3 recombinations 0.28 eV (22%) too high. In rev-vdW-DF2, 29 differences between them of over 0.2 eV (0.87 on average) were 58% off, and 86% had the right sign. So rev-vdW-DF2 missed our pass mark (0.2 eV and 25%, with differences under 50% off and 85% right in sign). RPBE met it. Trends between faces are barely tested. No measured case had a halogen, a precursor or a large ligand, or was on Mo or a silicide.", "In all 26 whole reactions that were checked against tabulated enthalpies (of metal halides, carbonyls and RuO₄), all four methods put the way from the gaseous precursor to the film too far uphill, by a mean 1.6 to 1.9 eV a molecule (47% to 57% of the mean size). Their spread doesn't show this error, and how it's shared among the steps is unknown.", "A random 162 steps were searched again on PET-MAD alone, about three times as hard and from another seed. In rev-vdW-DF2 its top was over 0.1 eV lower (about 14% of a typical barrier) in 24, and that much higher in 11. Only 10 of the lower ones were converged saddles that lead to the products, and those were at most 0.5 eV lower.", "As a test of the program alone, VASP made r²SCAN+rVV10 single points on the same structures for 1099 steps of smaller fragments without spin. Its barriers differed from our DFT code's by a mean 0.004 eV (0.6% of their mean size), and by at most 0.03."], "outcome": "The top is a saddle that was converged on DFT's forces, with a negative curvature along its mode. DFT relaxations from its two sides gave the structures before and after it. Those could stop at 0.05 eV/Å, so either may be a shelf and no true minimum.", "top_above_the_reactants_eV": {"rev-vdW-DF2": 0.7, "r²SCAN+rVV10": 0.9, "optB88-vdW": 0.64, "RPBE": 0.64, "range": "0.26 eV, 36% of their mean size (0.26 eV without RPBE)"}, "reaction_energy_eV": {"rev-vdW-DF2": -0.4, "r²SCAN+rVV10": -0.39, "optB88-vdW": -0.45, "RPBE": -0.59, "range": "0.20 eV, 44% of their mean size (0.06 eV without RPBE)", "signs": "agree"}, "rates": {"about": "By transition-state theory, at kT/h over the highest in free energy of the top and the two sides, with no tunnelling, diffusion or count of equivalent paths. Where two fragments meet, a constant is per site, and is to be multiplied by both coverages. The adsorbate's atoms vibrate harmonically on a rigid slab, with imaginary modes and those under 50 cm⁻¹ raised to that, which understates the entropy of what is loosely bound.", "°C": [200, 300, 400], "forward": {"rev-vdW-DF2_zero_point_change_to_the_top_eV": -0.04, "rev-vdW-DF2_prefactor_over_the_top_at_300_°C_per_s": "1.6e+13", "log10_rate_constant_per_s": {"rev-vdW-DF2": [6.2, 7.4, 8.3], "r²SCAN+rVV10": [4.0, 5.7, 6.8], "optB88-vdW": [6.8, 8.0, 8.8], "RPBE": [6.8, 7.9, 8.8], "range": [2.8, 2.3, 2.0], "range_without_RPBE": [2.8, 2.3, 2.0]}}, "backward": {"rev-vdW-DF2_zero_point_change_to_the_top_eV": -0.03, "rev-vdW-DF2_prefactor_over_the_top_at_300_°C_per_s": "7.0e+12", "log10_rate_constant_per_s": {"rev-vdW-DF2": [1.5, 3.5, 4.9], "r²SCAN+rVV10": [-0.5, 1.8, 3.5], "optB88-vdW": [1.5, 3.5, 4.9], "RPBE": [0.1, 2.4, 3.9], "range": [2.0, 1.7, 1.4], "range_without_RPBE": [2.0, 1.7, 1.4]}}}, "in_rev-vdW-DF2": {"apart": {"Al(Me-amd)*": "Al to 4 Al; N to 1 Al; C to 1 Al; N to 2 Al", "Al*": "Al to 4 Al", "Me-amd*": "N to 2 Al (×2); C to 1 Al"}, "along_the_path": {"before": {"eV_against_the_top_on_the_structures_mesh": -0.72, "parting_Al1–N6_Å": 2.0, "bonded": "Al to 4 Al; N to 1 Al; C to 1 Al; N to 2 Al"}, "top": {"eV_against_the_top_on_the_structures_mesh": 0.0, "parting_Al1–N6_Å": 3.18, "bonded": "Al to 2 Al; N to 1 Al; C to 1 Al; N to 2 Al"}, "after": {"eV_against_the_top_on_the_structures_mesh": -0.84, "parting_Al1–N6_Å": 4.63, "bonded": "Al to 4 Al; N to 1 Al; C to 1 Al; N to 2 Al"}}, "at_the_top": {"bonds_to_the_slab_Å": {"Al1–Al(s)": [2.54, 2.57], "N6–Al(s)": [1.87], "C7–Al(s)": [2.11], "N12–Al(s)": [1.97, 2.05]}, "own_bonds_Å": {"C2–N6": 1.46, "N6–C7": 1.46, "C7–C8": 1.53, "C7–N12": 1.57, "N12–C13": 1.49}, "bader_charge_e": -2.28, "bader_charges_e": {"Al1": 0.04, "C2": 0.32, "N6": -1.36, "C7": -0.01, "C8": 0.01, "N12": -1.48, "C13": 0.28}, "work_function_eV": {"clean": 4.22, "with_it": 3.8}, "largest_move_of_a_slab_atom_Å": 0.24, "wavenumbers_cm-1": "129i 88 131 142 151 209 213 223 225 232 254 261 298 335 354 359 507 543 605 688 817 981 1005 1027 1057 1078 1097 1105 1125 1168 1343 1383 1393 1418 1425 1431 1444 1446 1456 2848 2909 2914 2932 2967 2969 2973 2985 2997", "structure_Å": "Al1 0.00 0.00 2.00; C2 3.16 1.84 2.92; H3 2.64 2.00 3.88; H4 3.44 0.78 2.87; H5 4.11 2.42 2.95; N6 2.31 2.17 1.77; C7 1.67 3.48 1.72; C8 0.84 3.81 2.96; H9 0.06 3.05 3.09; H10 0.34 4.78 2.85; H11 1.43 3.85 3.90; N12 2.72 4.62 1.45; C13 3.23 5.31 2.66; H14 2.44 5.87 3.18; H15 4.00 6.05 2.35; H16 3.70 4.61 3.36; Al(s) -1.32 0.99 0.03; Al(s) 1.27 -0.82 -0.04; Al(s) 2.69 1.62 0.03; Al(s) 0.42 3.29 0.03; Al(s) 4.12 4.13 0.04; Al(s) 1.97 5.68 -0.03"}}, "run_times": ["a search for a fragment's poses with the learned potential PET-MAD (100 atoms): 783 s on 16 vCPUs (AMD EPYC).", "a search for a step's saddles with the learned potential PET-MAD (100 atoms): 697 s on 16 vCPUs (Intel Xeon).", "rev-vdW-DF2 search for a saddle and its ends in our DFT code, with the learned potential PET-MAD choosing the steps, 2 runs (100 atoms): 368 to 764 s each on 16 vCPUs (AMD EPYC).", "rev-vdW-DF2 relaxation of a slab in our DFT code (84 atoms): 53 s on 16 vCPUs (Intel Xeon).", "rev-vdW-DF2 single point on a slab in our DFT code, with a search for lower electronic states, 3 runs (84 to 100 atoms): 37 to 409 s each on 16 vCPUs (AMD EPYC, Intel Xeon).", "r²SCAN+rVV10 single point on a slab in our DFT code, with a search for lower electronic states, 2 runs (84 to 100 atoms): 130 to 132 s each on 16 vCPUs (AMD EPYC).", "optB88-vdW single point on a slab in our DFT code, with a search for lower electronic states, 2 runs (84 to 100 atoms): 54 to 73 s each on 16 vCPUs (AMD EPYC, Intel Xeon).", "RPBE single point on a slab in our DFT code, with a search for lower electronic states, 2 runs (84 to 100 atoms): 33 to 44 s each on 16 vCPUs (AMD EPYC, Intel Xeon).", "searches for saddles and their ends with a learned potential, and not DFT (100 atoms): 19 s on one shared H100.", "rev-vdW-DF2 force constants of an adsorbate by finite differences in our DFT code, 3 runs (100 atoms): 522 to 1,586 s each on 16 vCPUs (AMD EPYC, Intel Xeon)."]}